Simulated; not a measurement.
{"formula": "NiSe", "space_group": "R-3m", "property": "electric field gradients and quadrupole couplings", "method": {"name": "r²SCAN+rVV10", "program": "our DFT code", "known_error": "In our tests on 74 crystals, 83 quadrupole couplings of various elements lay typically 10% from the measured ones, and within 25% four times in five, though small ones can be far off."}, "notes": ["The gradients are for atoms at rest. Vzz is the tensor's principal value of largest size. A coupling is the size of eQVzz/h, for the isotope's tabulated quadrupole moment Q (Stone, IAEA, INDC(NDS)-0833, 2021).", "The gradient at Ni is less sure than the known error says. In our repeats of gradients over 0.3 × 10²¹ V/m² that passed our other checks, our DFT code's and VASP's sizes differed by over a quarter at 17 of 48 sites of Ni and 12 of 44 of Ir, against 4% of all others."], "caution": "Some of these results are doubtful; see the notes after them.", "values": {"sites": {"Ni": {"Vzz_1e21_V_per_m2": 4.63, "asymmetry": 0.0, "Vzz_axis": "along c (towards a neighbouring Se)", "isotope": "61Ni", "quadrupole_coupling_size_MHz": 18.1, "highest_NQR_line_MHz": 9.06}, "Se": {"Vzz_1e21_V_per_m2": -3.07, "asymmetry": 0.0}}}, "structure": {"cell": {"a": 3.672, "c": 18.203}, "sites": [["Ni", "6c", 0, 0, 0.1269], ["Se", "6c", 0, 0, 0.2555]], "relaxed_in": "r²SCAN+rVV10", "starting_structure": "a calculated one from the Alexandria database"}, "ground_state": {"method": "r²SCAN+rVV10", "program": "our DFT code", "energy_above_hull_meV_per_atom": 65, "magnetic_order": "none"}, "notes_on_the_results": {"notes": ["By Löwdin's projections, Ni's d orbitals hold 8.82 electrons, and dxy + dx²−y² − (dxz + dyz)/2 − dz² is +0.13, with z along the axis of Vzz. These counts move charge from anions to cations, so they compare only between sites with like neighbours, and to about 0.03 electron. A positive imbalance makes Vzz more positive, but uneven p orbitals, which aren't counted, often outweigh it.", "At Se, a coarser mesh of k-points may change the gradient by up to a quarter, or by 0.04 × 10²¹ V/m² where it is small.", "The remaining notes are on the crystal's structure and ground state.", "The crystal lies 65 meV per atom above another structure of this formula, a measured one (COD 1538817) in space group P6_3/mmc."]}, "run_times": {"this_property": ["Our DFT code, r²SCAN+rVV10 single point with electric field gradients, 2 runs (4 atoms): 8 s (5,324 k-points) and 20 s (13,500 k-points) on 16 vCPUs (AMD EPYC).", "Our DFT code, r²SCAN+rVV10 single point (4 atoms, 2,916 k-points): 19 s on 4 vCPUs (AMD EPYC).", "Together these used 8.7 vCPU-minutes."]}}